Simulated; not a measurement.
{"material": "amorphous SiO₂/largely crystalline HfO₂ with an oxide layer of Zr, at 10.9×10¹⁴ cations/cm²", "family": "thinner and thicker dipole layers between amorphous silica and largely crystalline hafnia", "design": {"dopant": "Zr", "codopant": null, "share": 50, "cations": 12}, "added_cations_1e14_per_cm2": {"Zr": 10.88}, "method": "Learned potentials made this structure. NEP89 quenched the two films, and PET-MAD relaxed them, and then, with every mass set to 25 u, melted the middle of the stack at 5000 K, held it at 3200 K for 4.5 ps, cooled it to 1400 K in 9 ps and then to 100 K, and relaxed it. r²SCAN at 500 eV (PAW, Γ point, dipole correction) then relaxed it for up to 12 steps, towards 0.12 eV/Å. Atoms tagged 0 stayed where the potentials put them, and those tagged 2 moved as one body. The undoped stacks' and crystalline oxides' values were calculated beforehand in the DFT code, with the same PAW files. A threshold shift is the vacuum step of a blank, which is the same stack with a layer of HfO₂, less this stack's. The blank's layer has as many cations as this one. What HSE06 adds to the blank is taken from a blank with eight. No cell was tested for whether bonds still join the silica to the hafnia.", "check_against_measurements": "At this dose the method failed its check. With La, Al and Y, mean shifts from the blank were 0.37 V off, where predicting no shift gives 0.29, though the three came out in the measured order. From the stack with no layer, which wasn't the check's zero, they were 0.20 V off. The measured values were interpolated or scaled from other doses, and the other elements and quantities are unchecked at this one. No measured shift was compared for Zr.", "limits": "There is no silicon channel, gate metal or fixed charge, and the layer was put at the interface by hand. The potentials have no explicit long-range electrostatics. PET-MAD's energies favour large dipoles more than r²SCAN's do, so it probably exaggerates differences between layers. The slab's free faces can set its gap. The melt's height is fixed by an assumed volume for each oxide, which the added thickness mostly repeats.", "note": "This is one small glass. Its step scatters from glass to glass by 0.6 to 1.2 V, depending on the layer, so only the mean of many is a prediction. A state's shares are as the DFT code divides it among the atoms, and another division would give other shares.", "zero_of_the_shifts": "The blank only adds HfO₂ to HfO₂, which should shift nothing, yet its vacuum step lies 0.41 ± 0.05 V from that of the stack with no layer, for an unknown cause. So the zero of these shifts is unsure by about that much, and those from the blank were mostly more negative than the measured ones. This layer's mean shift is negative from the blank and positive from the stack with no layer, so the calculation doesn't show which way it moves a threshold.", "threshold_shift_of_all_cells_V": {"mean": -0.118, "standard_error": 0.066, "cells": 128, "mean_from_the_stack_with_no_layer": 0.292}, "r2SCAN": {"vacuum_step_hafnia_less_silica_eV": -1.884, "slab_gap_eV": 4.032, "highest_filled_state_shares": {"O": 0.96, "Si": 0.02, "Hf": 0.0, "Zr": 0.02}, "lowest_empty_state_shares": {"O": 0.37, "Si": 0.01, "Hf": 0.07, "Zr": 0.56}, "threshold_shift_V": 0.531, "largest_force_left_eV_per_angstrom": 0.119, "dopants": {"Zr": {"effective_coordination_number": 5.49, "oxygen_bond_angstrom": 2.096, "share_of_its_oxygens_on_Si": 0.46, "share_of_its_oxygens_on_Hf": 0.34}}, "Si_O_Si_bridges": 39, "oxygens_on_one_Si": 18, "O_O_bonds": 0}, "structure_from_the_learned_potentials": {"cell_angstrom": [10.5, 10.5, 30.0], "elements": "O O O O Si Si O Si Si Si Si O O Si O O O O Si O O O Si O O O Si Si O Si Si Si Si O O O O Si O O O Si O Si O O O O Si O O O O O O Si Si O Si O O O O O Si O O O O Si O O Hf O O O O O O O O O O O O O O Hf O Hf O Hf O O Hf O O O O O Hf Hf O Hf O O O O O Hf O Hf Hf Hf O Hf O Hf O Hf O O O O O O Hf Hf Hf O Hf O O O Hf Hf Hf O O O O Hf Hf O O O O O O O O Zr Zr O Zr O O Zr O O O Zr Zr Zr O O Zr O O O Zr O Zr O O O Zr O O Zr", "tags": "111001101011111101001001001001000101011101111011100000110100111010100101112111121122211222112212121121212222222112221212121211122212112121121112111111111111111111111111111111111111", "positions_angstrom": [[3.718, 4.206, 12.741], [8.145, 7.66, 13.631], [1.576, 4.975, 11.122], [1.158, 9.436, 7.085], [10.282, 9.322, 7.891], [7.516, 4.676, 11.367], [3.142, 1.925, 14.964], [3.871, 9.848, 6.399], [0.061, 0.69, 13.665], [7.702, 5.45, 6.351], [3.917, 0.184, 9.319], [2.679, 6.844, 13.165], [0.708, 6.839, 9.534], [5.302, 6.688, 14.84], [4.228, 6.782, 10.77], [0.485, 1.141, 15.196], [6.388, 6.367, 6.151], [3.972, 8.873, 12.285], [8.786, 3.986, 8.744], [4.925, 8.612, 6.229], [10.301, 4.418, 9.12], [4.45, 1.598, 8.721], [5.206, 7.167, 6.912], [9.405, 7.722, 11.303], [5.641, 7.363, 8.477], [8.546, 9.056, 5.311], [4.024, 7.256, 12.308], [4.771, 2.083, 7.207], [7.656, 3.997, 5.616], [1.09, 5.274, 9.593], [1.164, 9.407, 5.473], [3.706, 4.853, 7.807], [9.131, 0.048, 5.714], [4.833, 4.924, 8.98], [3.899, 6.18, 6.872], [8.054, 3.717, 10.155], [9.299, 10.493, 7.344], [6.253, 1.694, 16.221], [6.134, 7.928, 15.485], [5.283, 6.824, 13.218], [9.624, 7.906, 7.431], [0.228, 8.083, 10.44], [2.846, 6.015, 17.745], [9.217, 6.885, 12.695], [5.092, 10.144, 10.348], [0.422, 7.996, 5.065], [2.609, 0.446, 10.266], [6.628, 5.842, 10.656], [5.377, 6.27, 9.719], [3.931, 3.467, 6.976], [6.352, 2.299, 7.075], [4.395, 0.877, 6.164], [0.125, 0.099, 5.008], [2.744, 9.601, 5.214], [5.069, 2.716, 16.717], [2.538, 1.075, 11.761], [9.46, 7.758, 5.795], [1.407, 8.527, 11.421], [7.792, 2.586, 6.422], [8.871, 6.288, 5.575], [9.663, 1.807, 12.951], [6.292, 10.005, 12.959], [8.715, 5.396, 12.226], [8.246, 1.367, 5.432], [4.993, 10.112, 12.007], [8.867, 2.793, 7.633], [10.042, 9.655, 13.771], [2.251, 5.004, 8.506], [7.91, 5.144, 7.956], [2.137, 4.05, 12.332], [3.472, 9.816, 7.987], [10.405, 9.348, 9.479], [9.851, 0.76, 20.831], [3.026, 7.859, 19.418], [1.485, 9.51, 24.99], [0.679, 0.986, 19.303], [0.887, 7.505, 15.834], [0.422, 2.577, 21.153], [5.873, 3.969, 19.1], [6.727, 6.012, 24.992], [0.43, 9.416, 20.716], [5.72, 6.074, 20.676], [1.799, 7.76, 23.173], [9.542, 9.515, 24.94], [9.539, 6.019, 24.947], [3.168, 4.394, 15.664], [8.45, 9.528, 21.335], [5.58, 0.762, 24.561], [4.329, 4.269, 22.98], [8.171, 6.015, 23.47], [3.141, 9.464, 17.396], [4.481, 7.868, 20.89], [4.329, 0.762, 22.975], [7.055, 4.264, 23.177], [7.12, 5.985, 19.129], [7.054, 0.763, 23.176], [0.44, 6.053, 21.146], [4.285, 6.022, 24.938], [8.397, 5.936, 21.15], [3.208, 6.059, 21.316], [5.583, 4.264, 24.564], [1.755, 9.725, 19.11], [7.053, 7.764, 23.179], [4.73, 4.254, 20.935], [1.802, 0.762, 23.173], [9.582, 0.764, 22.986], [9.541, 2.513, 24.941], [6.728, 9.514, 24.992], [1.8, 4.266, 23.167], [2.917, 9.511, 23.456], [4.286, 9.515, 24.93], [7.083, 9.535, 19.758], [1.912, 2.549, 19.669], [0.337, 0.762, 24.567], [9.581, 4.266, 22.988], [5.579, 7.763, 24.565], [10.243, 2.464, 17.168], [0.337, 4.262, 24.568], [8.416, 4.17, 19.099], [0.335, 7.761, 24.571], [8.53, 0.584, 19.2], [1.484, 6.008, 24.991], [5.76, 9.491, 21.254], [1.484, 2.516, 24.984], [2.456, 2.784, 17.615], [3.205, 2.52, 21.322], [7.126, 2.366, 19.54], [2.92, 6.013, 23.459], [8.169, 9.514, 23.469], [4.287, 2.514, 24.929], [9.782, 4.294, 20.823], [6.728, 2.513, 24.988], [3.226, 9.528, 21.342], [0.7, 4.331, 19.287], [8.172, 2.513, 23.467], [9.735, 7.706, 20.809], [2.918, 2.515, 23.454], [8.237, 7.83, 19.348], [8.407, 2.467, 21.177], [9.582, 7.76, 22.986], [0.447, 7.427, 18.976], [1.902, 6.005, 19.669], [4.501, 0.729, 20.882], [4.329, 7.762, 22.977], [6.232, 2.26, 14.645], [3.317, 4.276, 19.495], [2.011, 2.571, 11.693], [0.149, 6.843, 13.472], [5.642, 5.11, 15.073], [1.361, 4.206, 13.771], [0.579, 4.797, 16.231], [4.58, 3.521, 14.392], [3.583, 0.114, 15.781], [5.748, 2.484, 21.111], [9.356, 0.644, 16.843], [7.48, 1.944, 17.284], [4.05, 0.927, 12.397], [4.206, 4.338, 17.607], [3.824, 6.96, 15.555], [5.938, 0.699, 19.333], [5.607, 8.214, 19.035], [8.082, 2.68, 13.817], [1.863, 5.961, 14.984], [4.14, 7.598, 17.582], [5.529, 6.004, 17.742], [8.65, 6.181, 17.413], [1.495, 2.922, 15.897], [8.231, 0.801, 15.058], [0.283, 9.738, 17.589], [6.891, 3.649, 12.463], [9.298, 4.28, 17.033], [3.114, 0.775, 19.415], [7.462, 9.243, 14.574], [1.43, 0.364, 12.751], [5.642, 0.18, 16.035], [2.758, 9.432, 14.59], [1.333, 8.62, 13.365], [8.552, 9.157, 16.441], [8.578, 3.872, 15.247], [9.96, 7.837, 17.174]]}, "structure_after_r2SCAN": {"cell_angstrom": [10.5, 10.5, 30.0], "elements": "O O O O Si Si O Si Si Si Si O O Si O O O O Si O O O Si O O O Si Si O Si Si Si Si O O O O Si O O O Si O Si O O O O Si O O O O O O Si Si O Si O O O O O Si O O O O Si O O Hf O O O O O O O O O O O O O O Hf O Hf O Hf O O Hf O O O O O Hf Hf O Hf O O O O O Hf O Hf Hf Hf O Hf O Hf O Hf O O O O O O Hf Hf Hf O Hf O O O Hf Hf Hf O O O O Hf Hf O O O O O O O O Zr Zr O Zr O O Zr O O O Zr Zr Zr O O Zr O O O Zr O Zr O O O Zr O O Zr", "tags": "111001101011111101001001001001000101011101111011100000110100111010100101112111121122211222112212121121212222222112221212121211122212112121121112111111111111111111111111111111111111", "positions_angstrom": [[3.688, 4.24, 12.478], [8.14, 7.649, 13.552], [1.482, 5.007, 11.058], [1.158, 9.436, 7.085], [10.282, 9.322, 7.891], [7.43, 4.712, 11.31], [3.136, 2.034, 14.605], [3.871, 9.848, 6.399], [0.012, 0.692, 13.468], [7.702, 5.45, 6.351], [3.928, 0.177, 9.284], [2.66, 6.866, 13.043], [0.726, 6.883, 9.447], [5.348, 6.689, 14.664], [4.157, 6.776, 10.664], [0.476, 1.19, 14.961], [6.388, 6.367, 6.151], [4.036, 8.86, 12.209], [8.786, 3.986, 8.744], [4.925, 8.612, 6.229], [10.286, 4.442, 9.086], [4.45, 1.598, 8.721], [5.206, 7.167, 6.912], [9.376, 7.635, 11.211], [5.641, 7.363, 8.477], [8.546, 9.056, 5.311], [4.009, 7.25, 12.2], [4.771, 2.083, 7.207], [7.656, 3.997, 5.616], [1.062, 5.316, 9.528], [1.164, 9.407, 5.473], [3.706, 4.853, 7.807], [9.131, 0.048, 5.714], [4.849, 4.903, 8.96], [3.899, 6.18, 6.872], [8.03, 3.724, 10.151], [9.299, 10.493, 7.344], [6.271, 1.741, 15.973], [6.132, 7.958, 15.306], [5.295, 6.734, 13.043], [9.624, 7.906, 7.431], [0.209, 8.075, 10.403], [2.747, 6.102, 17.296], [9.202, 6.841, 12.626], [5.125, 10.13, 10.267], [0.422, 7.996, 5.065], [2.605, 0.393, 10.205], [6.619, 5.914, 10.604], [5.35, 6.274, 9.676], [3.931, 3.467, 6.976], [6.352, 2.299, 7.075], [4.395, 0.877, 6.164], [0.125, 0.099, 5.008], [2.744, 9.601, 5.214], [5.021, 2.69, 16.455], [2.53, 1.064, 11.668], [9.46, 7.758, 5.795], [1.359, 8.508, 11.418], [7.792, 2.586, 6.422], [8.871, 6.288, 5.575], [9.626, 1.765, 12.685], [6.333, 10.068, 12.82], [8.642, 5.35, 12.208], [8.246, 1.367, 5.432], [5.011, 10.118, 11.906], [8.867, 2.793, 7.633], [9.99, 9.663, 13.649], [2.251, 5.004, 8.506], [7.91, 5.144, 7.956], [2.094, 4.036, 12.177], [3.472, 9.816, 7.987], [10.383, 9.364, 9.48], [9.859, 0.834, 20.444], [2.982, 7.906, 19.04], [1.456, 9.614, 24.574], [0.722, 1.063, 18.948], [0.97, 7.705, 15.539], [0.418, 2.661, 20.768], [5.938, 4.127, 18.744], [6.699, 6.116, 24.577], [0.411, 9.482, 20.339], [5.712, 6.236, 20.306], [1.771, 7.864, 22.758], [9.514, 9.619, 24.525], [9.51, 6.123, 24.532], [3.187, 4.438, 15.338], [8.429, 9.642, 20.93], [5.551, 0.866, 24.146], [4.301, 4.373, 22.564], [8.143, 6.119, 23.055], [3.123, 9.606, 17.118], [4.476, 7.976, 20.479], [4.301, 0.866, 22.559], [7.027, 4.368, 22.761], [7.173, 6.037, 18.782], [7.026, 0.867, 22.761], [0.431, 6.134, 20.78], [4.257, 6.126, 24.522], [8.372, 6.013, 20.734], [3.201, 6.137, 20.915], [5.555, 4.368, 24.149], [1.861, 9.853, 18.835], [7.025, 7.868, 22.764], [4.718, 4.41, 20.531], [1.774, 0.866, 22.757], [9.553, 0.868, 22.571], [9.513, 2.617, 24.526], [6.7, 9.618, 24.577], [1.772, 4.37, 22.752], [2.889, 9.615, 23.041], [4.258, 9.619, 24.514], [7.061, 9.637, 19.358], [1.919, 2.663, 19.269], [0.308, 0.866, 24.152], [9.552, 4.37, 22.572], [5.551, 7.867, 24.15], [10.24, 2.559, 16.887], [0.309, 4.367, 24.153], [8.456, 4.241, 18.754], [0.306, 7.865, 24.156], [8.568, 0.667, 18.795], [1.455, 6.112, 24.575], [5.742, 9.607, 20.877], [1.456, 2.62, 24.568], [2.458, 2.849, 17.242], [3.196, 2.654, 20.92], [7.128, 2.498, 19.183], [2.892, 6.118, 23.044], [8.141, 9.618, 23.053], [4.258, 2.618, 24.513], [9.807, 4.374, 20.446], [6.7, 2.617, 24.573], [3.167, 9.66, 20.869], [0.714, 4.405, 18.917], [8.143, 2.617, 23.052], [9.719, 7.79, 20.409], [2.89, 2.619, 23.039], [8.194, 7.925, 18.979], [8.402, 2.542, 20.801], [9.554, 7.864, 22.571], [0.365, 7.41, 18.614], [1.883, 6.074, 19.262], [4.529, 0.869, 20.486], [4.3, 7.866, 22.561], [6.214, 2.252, 14.393], [3.346, 4.398, 19.065], [1.984, 2.553, 11.55], [0.131, 6.799, 13.384], [5.635, 5.109, 15.004], [1.333, 4.174, 13.616], [0.534, 4.892, 15.978], [4.631, 3.562, 14.058], [3.629, 0.307, 15.557], [5.732, 2.622, 20.724], [9.391, 0.715, 16.653], [7.493, 2.128, 16.991], [4.052, 0.927, 12.29], [4.243, 4.468, 17.183], [3.85, 7.012, 15.284], [5.97, 0.828, 18.962], [5.514, 8.443, 18.651], [8.055, 2.652, 13.548], [1.877, 6.014, 14.845], [4.106, 7.737, 17.223], [5.458, 6.161, 17.496], [8.596, 6.237, 17.075], [1.463, 2.995, 15.548], [8.229, 0.868, 14.865], [0.27, 9.77, 17.328], [6.686, 3.714, 12.366], [9.251, 4.328, 16.693], [3.176, 0.935, 19.014], [7.47, 9.294, 14.414], [1.407, 0.345, 12.626], [5.695, 0.206, 15.839], [2.849, 9.553, 14.422], [1.326, 8.651, 13.357], [8.51, 9.239, 16.261], [8.586, 3.888, 14.899], [9.956, 7.912, 16.844]]}, "run_times": ["melt and quench of 2 cells with the learned potential PET-MAD, 64 runs (180 atoms): 3,702 to 5,894 s each on 4 vCPUs (AMD EPYC, Intel Xeon).", "r²SCAN relaxation, 128 runs (180 atoms): 91 to 1,520 s each on 16 vCPUs (AMD EPYC, Intel Xeon).", "HSE06 single point, 4 runs (180 atoms): 464 to 622 s each on 16 vCPUs (AMD EPYC)."]}